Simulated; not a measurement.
{"formula": "ZnAl2Se2S2", "space_group": "C2", "property": "large polarons", "method": {"name": "r²SCAN, by Fröhlich's model and Feynman's solution of it, from the band masses, the Born charges and the vibrations at Γ", "program": "dft", "known_error": "In our tests on six simple semiconductors and halides, the electrons' coupling lay within 20% of the value that follows from measurements in five (listed by Devreese, arXiv:cond-mat/0004497) and was half of it in CuCl (whose measured phonon we took from memory), and holes, edges of d or f bands and compounds of Pb, Bi or Po weren't tested."}, "notes": ["Spin–orbit coupling is left out. Where an edge is made of the levels of Se, other than s levels, it can change that carrier's mass severalfold, and the other values change with the mass.", "Masses are in electron masses, at the polar phonons' energy from each band edge, and α is the Fröhlich coupling. The model leaves out short-range forces, which can trap a carrier whatever its α.", "Here k is in the reciprocal vectors of the cell that is given.", "The remaining notes are on the crystal's structure and ground state.", "The gap in r²SCAN is typically 20 to 30% too narrow, by our tests."], "caution": "The crystal's structure or ground state is in some doubt; see the notes after the results.", "values": {"electron_frohlich_coupling": 0.681, "electron_polaron_binding_meV": 29, "electron_polaron_mass_m_e": 0.33, "hole_frohlich_coupling": 1.55, "hole_polaron_binding_meV": 66, "hole_polaron_mass_m_e": 1.7, "mean_longitudinal_polar_phonon_meV": 42}, "structure": {"cell": {"a": 7.628, "b": 10.602, "c": 5.439, "beta": 134.18}, "sites": [["Zn", "2a", 0, 0, 0], ["Al", "2a", 0, 0.4998, 0], ["Al", "2b", 0, 0.7402, 0.5], ["Se", "4c", 0.2345, 0.3641, 0.4903], ["S", "4c", 0.2372, 0.624, 0.9884]], "relaxed_in": "r²SCAN", "starting_structure": "a calculated one from the Materials Project"}, "ground_state": {"method": "r²SCAN", "program": "dft", "energy_above_hull_meV_per_atom": 9, "magnetic_order": "none"}, "notes_on_the_results": {"notes": ["ε∞ is 5.18 and ε₀ is 7.90, and 1/ε∞ − 1/ε₀, as a mean over directions, is 0.0666. The longitudinal polar modes that screen most lie between 18 and 58 meV. One mean stands for them only roughly.", "Electrons, at Γ: the conductivity mass is 0.30, and α uses ⟨√m⟩² = 0.30. Summed over the polar modes, α is 0.68, and with a mean phonon of 42 meV the length √(ħ/2mω) is 17.3 Å. The polaron is bound by 28.8 meV, and its mass is 0.33.", "Holes, at the zone-boundary point k = (0, 0, 0.5): the conductivity mass is 1.1, and α uses ⟨√m⟩² = 1.6. Summed over the polar modes, α is 1.55, and with a mean phonon of 42 meV the length √(ħ/2mω) is 7.6 Å. The polaron is bound by 66.1 meV, and its mass is 1.7. With the band's anisotropy, the coupling is taken to add to the polaron's mass as α = 2.28 would in a round band. By direction and band, the masses run from about 0.43 to 6.5 or more, so one mass stands for them only roughly.", "The remaining notes are on the crystal's structure and ground state.", "Learned potentials relaxed some other structures of this formula and put them higher, and DFT didn't calculate them, so one may still be lower."]}, "run_times": {"this_property": ["r²SCAN DFPT Γ-point phonons, permittivity and Born charges with their ground state (7 atoms, 75 k-points, further k-points of its own for the field's response): 1.7 min on 4 vCPUs (Intel Xeon 6975P-C).", "r²SCAN single point with band energies, 5 runs (7 atoms, 75 k-points): from 7 s (bands at 5 k-points) to 20 s (bands at 105 k-points) on 4 vCPUs (AMD EPYC), summing to 63 s.", "Together these used 11 vCPU-minutes."]}}